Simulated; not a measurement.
{"formula": "TiTaCo", "space_group": "Fmmm", "property": "optical response and colour of a metal", "method": {"name": "r²SCAN", "program": "dft", "known_error": "In our tests on 21 metals, its reflectance near 633 nm missed the measured one by 4 percentage points in the median, but by 19 to 28 in copper, TiN and AuAl₂, and in an earlier test by 38 in VN."}, "notes": ["The spectrum is that of independent particles, without local fields or spin–orbit coupling. The free electrons' damping isn't calculated, but taken as 0.1 eV. The transitions between bands are smeared by 0.1 eV, and their lifetimes, which would smooth peaks and dips, are left out.", "A reflectance is a flat surface's at normal incidence, and the colour is that of its mirror reflection in daylight. They and ε are means over polarisations. The film is free-standing and has that mean ε, and the sunlight is AM1.5G. The sphere is far smaller than the wavelength, and a value for a range is a mean over photon energy.", "These are the figures of the magnetic order that is given, and can change much with that order. The plasma energy and colour can be far off if the moments are false.", "The lowest plasmon is taken as the first energy at which ε₁ rises through zero with an ε₂ under 2, or under 5 if that zero is sharp. The strongest peak of energy loss can lie far higher. Over 8 eV ε₁ often grazes zero, so the plasmon can be many eV wide, and another zero could have counted. Its energy hasn't been tested against measurement.", "The remaining notes are on the crystal's structure and ground state.", "r²SCAN puts the magnetic metals Cr, Fe and Co too low in energy beside many of their compounds, so one that has been made can seem unstable, most of all where that element is among its competing phases."], "caution": "The crystal's structure or ground state is in some doubt; see the notes after the results.", "values": {"unscreened_plasma_energy_of_free_electrons_eV": 2.85, "least_unscreened_plasma_energy_over_polarisations_eV": 2.68, "polarisation_of_plasmon_and_onset": "none, as they are those of the mean ε", "lowest_plasmon_eV": 19.22, "interband_onset_eV": null, "reflectance_percent": {"450 nm": 57, "550 nm": 58, "633 nm": 60, "650 nm": 60}, "permittivity_at_633_nm": {"ε1": -1.8, "ε2": 29}, "interband_ε2": {"0.5 eV": 121, "0.75 eV": 71, "1 eV": 46, "1.25 eV": 39, "1.5 eV": 36, "2 eV": 28, "3 eV": 18, "5 eV": 10}, "plasmonic_quality_−ε1/ε2_at_633_nm": 0.06, "colour_CIELAB": {"L*": 81, "a*": 1, "b*": 2, "C*": 2}, "sunlight_absorbed_by_an_opaque_piece_percent": 37, "daylight_through_a_10_nm_film_percent": 17, "width_of_hyperbolic_range_eV": 0.0, "absorption_of_a_small_sphere_in_water_um2_per_um3": {"400 to 700 nm": 12, "700 to 1350 nm": 3.9}, "mean_interband_ε2_from_800_to_2500_nm": 57}, "structure": {"cell": {"a": 5.038, "b": 8.389, "c": 8.493}, "sites": [["Ti", "8i", 0, 0, 0.1657], ["Ta", "8h", 0, 0.3366, 0], ["Co", "8f", 0.25, 0.25, 0.25]], "relaxed_in": "r²SCAN", "starting_structure": "a calculated one from the Alexandria database"}, "ground_state": {"method": "r²SCAN", "program": "dft", "energy_above_hull_meV_per_atom": 109, "magnetic_order": "ferromagnetic", "kind_of_order_is_decided_in_this_method": false}, "notes_on_the_results": {"notes": ["The free electrons' plasma energy is 2.85 eV (2.7 along a, 3.0 along b and 2.9 along c). The mean ε₁ first rises through zero at 0.25 eV, but with an ε₂ of 206 that is too damped to count as a plasmon. The lowest zero that is sharp, or has little loss, is the plasmon at 19.22 eV.", "The mean ε₂ of the transitions between bands is already over 1 at 0.3 eV, the lowest energy that is looked at, so no onset is given. A clear window, in which it stays under 1 just above the plasmon, is looked for only where the plasmon lies under 5 eV.", "At 633 nm, by axis, ε is −1.9 + 27i along a, −5.1 + 31i along b and 1.6 + 28i along c. Depending on the polarisation, it reflects 60% along a, 63% along b and 58% along c, a contrast of 5 points.", "The absorption of a small sphere of it in water has no strong, clear peak between 0.5 and 5 eV, but rises to 51 μm² per μm³ by 5 eV. The sphere's plasmon needs ε₁ near −3.5 and a small ε₂.", "From 1.63 eV to 2.24 eV, ε₁ is negative for one polarisation and positive for another, and that is the widest of several such stretches. But to count as hyperbolic it has to be larger in size than ε₂ in both, and no such range is 0.05 eV wide. Within that stretch it comes nearest at 1.79 eV, where ε is −2.0 + 29i along a, −2.5 + 32i along b and 2.1 + 29i along c.", "The remaining notes are on the crystal's structure and ground state.", "The magnetic order is undecided, since the lowest states are too close to rank with confidence. DFT often gives a metal weak moments that the real one lacks, so this one's may not be real."]}, "run_times": {"this_property": ["r²SCAN single point with independent-particle optics (6 atoms, 10×10×10 k-mesh, 101 bands, k·p interpolation between the k-points, spin-polarised): 3.5 min on 4 vCPUs (AMD EPYC)."]}}